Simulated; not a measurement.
{"formula": "Pd7Ge", "space_group": "Fm-3m", "property": "orbital make-up of the electronic states", "method": {"name": "r²SCAN, with Löwdin's projections of the states", "program": "our DFT code", "known_error": "In our tests on 61 crystals, our DFT code and VASP agreed within 0.05 eV on a centre and 1 point on a share nine times in ten, but another choice of orbitals often changes a share by 10 to 60% of itself, and typically moves a centre by 0.1 eV, or by 0.3 for an early metal's d and 0.7 for a metal's p."}, "notes": ["Our DFT code projects the states on free atoms' orbitals, made orthogonal by Löwdin's method, and our own script averages over energy, so counts and shares are approximate.", "A shell's centre is the mean energy of the middle 80% of its filled states, over all its element's atoms, and its marks are the means around their 10% and 90% points. Its count includes its share of the bonds, so a formally empty shell has one too.", "Energies are from the Fermi level, and states are counted down to −12 eV, or −17 for Ge 4s and Ge 4p. A shell may have gaps between its marks, so its centre is a mean and needn't be a level. Weight in a distant band can pull a mark far out, and the centre too.", "Densities of states are of both spins, and are converged to about 5%, except beside narrow peaks and in dips. Those at the Fermi level are averaged over about 0.1 eV, so beside a steep edge they take in its tail.", "The rest of the states lies in shells that aren't named, such as most elements' outer s, or in no orbital, as between the atoms. Most metals' empty p shells aren't projected on, so their neighbours' counts and shares take in part of that weight."], "structure": {"cell": {"a": 7.801}, "sites": [["Pd", "4a", 0, 0, 0], ["Pd", "24d", 0, 0.25, 0.25], ["Ge", "4b", 0.5, 0.5, 0.5]], "relaxed_in": "r²SCAN", "starting_structure": "a calculated one from the Alexandria database"}, "values": {"filled_shells": {"Pd 4d": {"electrons_per_atom": 9.3, "centre_eV": -2.65, "lower_mark_eV": -4.8, "upper_mark_eV": -0.6}, "Ge 4s": {"electrons_per_atom": 1.5, "centre_eV": -8.65, "lower_mark_eV": -10.1, "upper_mark_eV": -1.1}, "Ge 4p": {"electrons_per_atom": 2.5, "centre_eV": -4.34, "lower_mark_eV": -5.8, "upper_mark_eV": -1.9}}, "states_at_the_fermi_level_per_eV_per_atom": 1.21, "mean_states_per_eV_per_atom_in_ranges_from_the_fermi_level": {"−1.5 to 0 eV": 1.47, "−0.3 to 0 eV": 1.57, "0 to 0.3 eV": 0.77, "0 to 1.5 eV": 0.39}, "shares_at_the_fermi_level_percent": {"Pd 4d": 91, "Ge 4s": 2, "Ge 4p": 1, "the rest": 6}, "states_at_the_fermi_level_per_eV_per_atom_of_its_element": {"Pd 4d": 1.26, "Ge 4s": 0.15, "Ge 4p": 0.13}}, "ground_state": {"method": "r²SCAN", "program": "our DFT code", "energy_above_hull_meV_per_atom": 48, "magnetic_order": "none"}, "notes_on_the_results": {"notes": ["Within 1.5 eV of the Fermi level the density of states, per eV and atom and averaged over about 0.1 eV, is highest (1.93) at the lower end of that range. Within 1.5 eV of the Fermi level it is lowest (0.22) at +0.55 eV."]}, "run_times": {"this_property": ["Our DFT code, r²SCAN single point with density of states (8 atoms, 8×8×8 k-mesh, 15×15×15 k-mesh for the density of states): 22 s on 4 vCPUs (AMD EPYC)."]}}